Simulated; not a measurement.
{"formula": "La2Bi2TeSe", "space_group": "P4mm", "property": "orbital make-up of the electronic states", "method": {"name": "r²SCAN+rVV10, with Löwdin's projections of the states", "program": "our DFT code", "known_error": "In our tests on 61 crystals, our DFT code and VASP agreed within 0.05 eV on a centre and 1 point on a share nine times in ten, but another choice of orbitals often changes a share by 10 to 60% of itself, and typically moves a centre by 0.1 eV, or by 0.3 for an early metal's d and 0.7 for a metal's p."}, "notes": ["Our DFT code projects the states on free atoms' orbitals, made orthogonal by Löwdin's method, and our own script averages over energy, so counts and shares are approximate.", "A shell's centre is the mean energy of the middle 80% of its filled states, over all its element's atoms, and its marks are the means around their 10% and 90% points. Its count includes its share of the bonds, so a formally empty shell has one too.", "Energies are from the Fermi level, and states are counted down to −12 eV, or −17 for La 5d, Bi 6s, Bi 6p, Te 5s, Te 5p and Se 4p. A shell may have gaps between its marks, so its centre is a mean and needn't be a level. Weight in a distant band can pull a mark far out, and the centre too.", "Densities of states are of both spins, and are converged to about 5%, except beside narrow peaks and in dips. Those at the Fermi level are averaged over about 0.1 eV, so beside a steep edge they take in its tail.", "The rest of the states lies in shells that aren't named, such as most elements' outer s, or in no orbital, as between the atoms. Most metals' empty p shells aren't projected on, so their neighbours' counts and shares take in part of that weight.", "The d shell of La is wide enough to take in part of the neighbours' states, so its weight in the filled states and at the Fermi level can be too high.", "The f shell of La is empty in the free atom, so its count is mixed in from other states, and its weight in the filled states and at the Fermi level depends much on the projection.", "These states are calculated without spin–orbit coupling, which would split Bi 6p, Se 4p and Te 5p."], "caution": "Some of these results are doubtful; see the notes after them.", "structure": {"cell": {"a": 4.421, "c": 9.525}, "sites": [["La", "1a", 0, 0, 0], ["La", "1b", 0.5, 0.5, 0.4109], ["Bi", "2c", 0.5, 0, 0.706], ["Te", "1a", 0, 0, 0.3351], ["Se", "1b", 0.5, 0.5, 0.0753]], "relaxed_in": "r²SCAN+rVV10", "starting_structure": "a calculated one from the Open Quantum Materials Database"}, "values": {"filled_shells": {"La 5d": {"electrons_per_atom": 1.9, "centre_eV": null, "lower_mark_eV": null, "upper_mark_eV": -0.8}, "La 4f": {"electrons_per_atom": 0.2, "centre_eV": -1.51, "lower_mark_eV": -3.5, "upper_mark_eV": -0.4}, "Bi 6s": {"electrons_per_atom": 1.7, "centre_eV": -10.6, "lower_mark_eV": -12.4, "upper_mark_eV": -6.5}, "Bi 6p": {"electrons_per_atom": 3.3, "centre_eV": -2.3, "lower_mark_eV": null, "upper_mark_eV": -0.6}, "Te 5s": {"electrons_per_atom": 1.6, "centre_eV": -10.8, "lower_mark_eV": -11.0, "upper_mark_eV": -10.6}, "Te 5p": {"electrons_per_atom": 4.4, "centre_eV": -2.48, "lower_mark_eV": -3.7, "upper_mark_eV": -1.1}, "Se 4p": {"electrons_per_atom": 4.6, "centre_eV": -2.46, "lower_mark_eV": -3.6, "upper_mark_eV": -1.2}}, "states_at_the_fermi_level_per_eV_per_atom": 0.1, "mean_states_per_eV_per_atom_in_ranges_from_the_fermi_level": {"−1.5 to 0 eV": 0.58, "−0.3 to 0 eV": 0.13, "0 to 0.3 eV": 0.041, "0 to 1.5 eV": 0.17}, "shares_at_the_fermi_level_percent": {"Bi 6p": 70, "La 5d": 11, "Bi 6s": 7, "La 4f": 5, "Te 5p": 3, "Se 4p": 2, "the rest": 2}, "states_at_the_fermi_level_per_eV_per_atom_of_its_element": {"La 5d": 0.035, "La 4f": 0.015, "Bi 6s": 0.02, "Bi 6p": 0.21, "Te 5s": 0.0, "Te 5p": 0.017, "Se 4p": 0.015}}, "ground_state": {"method": "r²SCAN+rVV10", "program": "our DFT code", "energy_above_hull_meV_per_atom": 35, "magnetic_order": "none"}, "notes_on_the_results": {"notes": ["Part of La 5d lies far down, among the s bands, which pull its lower mark down to −9.1 eV, and can pull its centre too, which comes out at −2.74 eV, so neither is given as a value.", "Part of Bi 6p lies far down, among the s bands, which pull its lower mark down to −6.1 eV, so that isn't given as a value.", "Averaged over about 0.1 eV, the curve that gives the ranges' means has 0.030 at its own Fermi level, so the figures at the Fermi level depend much on how the states are smeared and sampled.", "Within 1.5 eV of the Fermi level the density of states, per eV and atom and averaged over about 0.1 eV, is highest (0.80) at −1.30 eV. Within 1.5 eV of the Fermi level it is lowest (0.026) at +0.05 eV."]}, "run_times": {"this_property": ["Our DFT code, r²SCAN+rVV10 single point with density of states (6 atoms, 147 k-points, 1,575-point k-mesh for the density of states): 17 s on 16 vCPUs (Intel Xeon)."]}}